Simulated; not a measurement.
{"formula": "LiMnInCl6", "space_group": "P4_2nm", "property": "magnetic ground state among collinear orders", "method": {"name": "r²SCAN+U (U = 1.7 eV on Mn)", "program": "dft", "known_error": "On oxides and halides with a U in our tests, it told rightly whether a magnet has a net moment or is an antiferromagnet in 158 of 184, missed measured ordered moments by 0.3 μB on average, and gave an order to 10 of 11 that really have none. Its competing phases and elements may have used any of our builds. Put on one zero, their energies agreed within 0.13 meV per atom in nine of ten, but about one magnetic run in fifty ended in another state."}, "notes": ["The moments are spins alone, and a site's is that within a sphere whose radius is about 0.4 of its atom's shortest bond.", "In our tests on five chlorides and bromides, the gap in r²SCAN with a U was up to 1.5 eV too narrow."], "caution": "Some of these results are doubtful; see the notes after them.", "values": {"magnetic_order": "antiferromagnetic", "kind_of_order_is_decided_in_this_method": true, "net_moment_μB_per_formula_unit": 0.0, "site_moments_μB": {"Mn": [4.49, -4.49]}, "list_of_orders": [{"order": "the ground state's order (spins opposed in half of the Mn–Mn pairs at 6.05 Å and half at 7.08 Å)", "energy_meV_per_magnetic_atom": -1.6}, {"order": "spins opposed in all of the Mn–Mn pairs at 6.05 Å and half at 7.08 Å", "energy_meV_per_magnetic_atom": -1.0}, {"order": "spins opposed in none of the Mn–Mn pairs at 6.05 Å and all at 7.08 Å", "energy_meV_per_magnetic_atom": -0.6}, {"order": "spins opposed in none of the Mn–Mn pairs at 6.05 Å and half at 7.08 Å", "energy_meV_per_magnetic_atom": -0.3}, {"order": "parallel spins", "energy_meV_per_magnetic_atom": 0}]}, "structure": {"cell": {"a": 6.051, "c": 11.29}, "sites": [["Li", "2a", 0, 0, 0], ["Mn", "2a", 0, 0, 0.3312], ["In", "2a", 0, 0, 0.6675], ["Cl", "4c", 0.1951, 0.1951, 0.5001], ["Cl", "4c", 0.1995, 0.1995, 0.1664], ["Cl", "4c", 0.1974, 0.1974, 0.8328]], "relaxed_in": "r²SCAN+U (U = 1.7 eV on Mn)", "starting_structure": "a calculated one from the Alexandria database"}, "ground_state": {"method": "r²SCAN+U", "program": "dft", "energy_above_hull_meV_per_atom": 22}, "notes_on_the_results": {"notes": ["By their coarse meshes of k-points, the list's energies can be several meV off.", "Spins are opposed in half of the Mn–Mn pairs at 6.05 Å and in half at 7.08 Å. The spins form (100) layers 3.0 Å apart, two up and two down. With its spins parallel, the net moment is 5.00 μB per formula unit, which counts the spin outside the spheres too.", "This is the lowest state found from seven collinear starts. The list's distances and energies, per Mn, are from rougher runs with fewer k-points, on the structure relaxed from parallel spins. With the full k-points, and relaxed only where that promised a gain, this state lies 1.6 meV per Mn below parallel spins. Relaxing this order promised next to no gain, so its structure is the one to which the parallel start relaxed."]}}